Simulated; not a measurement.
{"formula": "La2CoRu3", "space_group": "R-3m", "property": "magnetic moments under pressure", "method": {"name": "r²SCAN, from cells of slightly less and more volume with the shape and atoms relaxed, at 0 K", "program": "dft", "known_error": "In our tests of r²SCAN on three strongly magnetic metals, the net moment's fall with pressure was within 12% of the measured one in two of them, but three times too small in YFe₂, and in 29 crystals whose d ln m/d ln V was 1 or more, another meta-GGA found no magnetic order in half, and typically differed by a factor of two in the rest."}, "notes": ["The remaining notes are on the crystal's structure and ground state.", "r²SCAN puts the magnetic metals Cr, Fe and Co too low in energy beside many of their compounds, so one that has been made can seem unstable, most of all where that element is among its competing phases.", "r²SCAN can give a metal moments that are too large, or that the real one lacks, and can choose the wrong order."], "caution": "Some of these results are doubtful; see the notes after them.", "values": {"log_moment_slope_with_log_volume": 2.24, "hydrostatic_bulk_modulus_GPa": 127}, "structure": {"cell": {"a": 5.393, "c": 13.159}, "sites": [["La", "6c", 0, 0, 0.3769], ["Co", "3a", 0, 0, 0], ["Ru", "9d", 0.5, 0, 0.5]], "relaxed_in": "r²SCAN", "starting_structure": "a calculated one from the Alexandria database"}, "ground_state": {"method": "r²SCAN", "program": "dft", "energy_above_hull_meV_per_atom": 66, "magnetic_order": "ferromagnetic"}, "notes_on_the_results": {"notes": ["With 2% less and more volume (steps of 0.02 in ln V), and the shape and atoms relaxed, in the same magnetic order, the pressure changes by +2.67 and −2.43 GPa, which is a bulk modulus of 127 GPa. Each 1% of volume changes a by 0.28% and c by 0.44%.", "The integral of the spin density's size, which is 0.47 μB per atom, changes by −4.26% when squeezed and by +4.70% when stretched, so d ln m/d ln V is 2.24. The net moment changes by +0.026 and −0.039 μB per formula unit.", "In this method a strain lowers the structure's energy, so it is mechanically unstable, and these results are for it with its symmetry kept."]}, "run_times": {"this_property": ["r²SCAN relaxation in a fixed cell, 5 runs (6 atoms, 9×9×9 k-mesh, spin-polarised): from 13 s (2 steps) to 20 s (3 steps) on 16 vCPUs (AMD EPYC), summing to 83 s."]}}